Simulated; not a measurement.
{"formula": "BaZnSn2", "space_group": "Cmcm", "property": "surface energy and work function", "of": {"face": "(0 1 0)", "terminations": ["half a plane of Ba, with Zn at 1.41 Å beneath it as cut", "half a plane of Ba, with Sn at 1.25 Å beneath it as cut"]}, "method": {"name": "r²SCAN on a slab", "program": "dft", "known_error": "In our r²SCAN tests, work functions were 0.2 eV too low on average and up to 0.7 (37 faces of 16 crystals), and five elements' mean surface energies within 21% of measurement; compounds' are untested."}, "notes": ["The surface stress is rough: in our test on one face of a metal, it went from 0.8 to 1.9 N/m with the mesh and the thickness.", "The cut leaves half of one plane on each side, and a face that ends in a whole plane can have very different values.", "The cut breaks 20.8 Ba–Sn (3.65 to 3.81 Å), 8.3 Ba–Zn (3.75 Å) and 4.2 Zn–Sn (2.66 Å) bonds per nm², for the two new faces together.", "The slab's two sides differ, so its energy and stress are their means, and any pair of numbers is in the order of the terminations.", "The slab is bare and stoichiometric. A learned potential (PET-OMat) chose its cut and starting positions, from which r²SCAN relaxed it, with its middle held. A reconstruction may have been missed, and no other thickness was tried.", "The values leave out spin–orbit coupling."], "structure": {"cell": {"a": 5.058, "b": 19.381, "c": 4.759}, "sites": [["Ba", "4c", 0, 0.1061, 0.25], ["Zn", "4c", 0, 0.3213, 0.25], ["Sn", "4c", 0, 0.4587, 0.25], ["Sn", "4c", 0, 0.751, 0.25]], "relaxed_in": "r²SCAN", "starting_structure": "a calculated one from the Alexandria database", "slab": {"atoms": 32, "thickness_A": 19.4, "surface_cell": {"a": 4.76, "b": 10.12, "gamma": 90.0}}}, "values": {"mean_surface_energy_J_per_m2": 0.83, "work_function_eV": [2.4, 2.57], "mean_tensile_surface_stress_averaged_over_directions_N_per_m": 0.4, "outer_atoms_move_out_from_slab_middle_A": [{"Ba": -0.37}, {"Ba": -0.21}]}, "ground_state": {"method": "r²SCAN", "program": "dft", "energy_above_hull_meV_per_atom": 15, "magnetic_order": "none"}, "notes_on_the_results": {"notes": ["Another cut of this face gives 0.71 J/m², as the mean of its two sides."]}, "run_times": {"this_property": ["The learned potential PET-OMat, first guess at the structure, which DFT may not use (8 atoms): 9 s on 4 vCPUs (AMD EPYC).", "The learned potential PET-OMat, screening and relaxations of candidate slabs, 4 runs (at most 112 atoms): from 28 s (1 face) to 3.5 min (13 faces) on 16 vCPUs, summing to 5.5 min.", "r²SCAN relaxation in a fixed cell, 4 runs (cell with vacuum): from 39 s (16 atoms, 64 k-points, 5 steps) to 1.9 min (24 atoms, 32 k-points, 7 steps) on 16 vCPUs (Intel Xeon), summing to 5.6 min.", "r²SCAN single point, 8 runs: from 16 s (8 atoms, 1,008 k-points) to 2.4 min (32 atoms, 72 k-points, cell with vacuum) on 16 vCPUs, summing to 9.8 min.", "Together these used 5.6 vCPU-hours.", "These runs were for 4 cuts of its faces together."]}}